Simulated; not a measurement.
{"formula": "MoI2", "space_group": "Cmce", "property": "relaxed structure and ground state", "method": {"name": "r²SCAN", "program": "ABINIT 10.8.3", "in_general": "The crystal is relaxed with density functional theory in ABINIT, a plane-wave PAW code, using r²SCAN, a meta-GGA functional, with spin. DFT starts from a learned potential's guess (PET-MAD or PET-OMat) where that lies near the starting structure, and from the starting structure too where the guess goes far. A few collinear magnetic orders are tried wherever a moment survives, and the relaxation keeps the starting symmetry unless such an order lowers it. All this is at 0 K, for perfectly ordered crystals, without zero-point energy, spin–orbit coupling, a Hubbard U or long-range dispersion forces. ABINIT's PAW files are the JTH set, which was made with PBE.", "caveats": ["Spin–orbit coupling, which is left out, may narrow this gap. In our tests on 207 iodides, pooled over methods from PBE and r²SCAN to hybrids and G₀W₀, it took 0.2 eV off the gap in the median, and up to 0.5."]}, "structure": {"cell": {"a": 16.651, "b": 12.806, "c": 12.823}, "sites": [["Mo", "8d", 0.113, 0, 0], ["Mo", "8f", 0, 0.0675, 0.1304], ["Mo", "8f", 0, 0.1307, 0.9327], ["I", "8d", 0.284, 0, 0], ["I", "8f", 0, 0.158, 0.3417], ["I", "16g", 0.1186, 0.0673, 0.791], ["I", "16g", 0.1188, 0.2092, 0.0671]], "relaxed_in": "r²SCAN", "starting_structure": "a measured one from the Crystallography Open Database", "before_relaxation": {"space_group": "Cmce", "cell": {"a": 15.803, "b": 12.562, "c": 12.562}, "sites": [["Mo", "8d", 0.1193, 0, 0], ["Mo", "8f", 0, 0.0654, 0.1356], ["Mo", "8f", 0, 0.1357, 0.9347], ["I", "8d", 0.2968, 0, 0], ["I", "8f", 0, 0.1505, 0.3492], ["I", "16g", 0.1233, 0.0736, 0.7915], ["I", "16g", 0.1237, 0.2086, 0.0733]]}}, "values": {"volume_Å3_per_atom": 37.98, "density_g_per_cm3": 5.1, "formation_energy_eV_per_atom": -0.462, "band_gap_eV": 1.9, "least_direct_gap_eV": 1.9, "magnetic_order": "none"}, "measured": ["Measured at an unlisted temperature: a = 15.803 Å, b = 12.562 Å and c = 12.562 Å (Zhurnal Neorganicheskoi Khimii 26, 1964, 1981; COD 1529547). The relaxed volume is 9.6% larger. In the measured cell, the relaxed fractional coordinates put every atom within 0.21 Å of its measured place."], "notes_on_the_results": {"notes": ["Relaxed MoI₂: space group Cmce, 36 atoms in the primitive cell, 37.98 Å³ per atom, 5.10 g/cm³", "Neighbours: Mo1, Mo2 and Mo3 have 4 Mo at 2.66 Å and 5 I at 2.80 to 2.95 Å. I1 has 1 Mo at 2.85 Å. I2 has 2 Mo at 2.95 Å (136° apart). I3 and I4 have 3 Mo at 2.80 to 2.82 Å.", "The strongest bonds, judged by their lengths, form layers, and the shortest contact between those is I–I at 4.15 Å.", "DFT ends in this structure both from the starting structure and from a learned potential's guess.", "Formation energy: −0.462 eV per atom, from bcc Mo (space group Im-3m) and solid I₂ (space group Cmce).", "Magnetism: no moments survive from a start with parallel spins.", "Band gap (r²SCAN): 1.90 eV, direct, at a point near k = (0, 0.49, 0.4). The conduction bands are as low at the zone-boundary point k = (0.5, 0.5, 0.5), to within 0.01 eV. Spin–orbit coupling, which is left out, may narrow this gap. In our tests on 207 iodides, pooled over methods from PBE and r²SCAN to hybrids and G₀W₀, it took 0.2 eV off the gap in the median, and up to 0.5. Here k is in the reciprocal axes of the conventional cell."]}, "run_times": {"this_calculation": ["The learned potential PET-MAD, first guess at the structure, which DFT may not use (36 atoms): 13 s on 4 vCPUs (Intel Xeon).", "ABINIT, r²SCAN single point, 2 runs (36 atoms, 4 k-points, spin-polarised, light settings): 27 to 29 min each on 16 vCPUs (AMD EPYC).", "The learned potential PET-OMat, finite-difference Hessian to precondition DFT's relaxation, 3 runs (36 atoms): 10 to 18 s each on 4 vCPUs, summing to 40 s.", "ABINIT, r²SCAN relaxation, 3 runs (36 atoms): from 76 min (4 k-points, 6 steps) to 1.8 h (16 k-points, 3 steps) on 16 vCPUs (AMD EPYC), summing to 4.5 h.", "ABINIT, r²SCAN single point with band energies (36 atoms, 8 k-points, bands at 86 k-points): 99 min on 16 vCPUs (AMD EPYC).", "Together these used 114 vCPU-hours."]}}